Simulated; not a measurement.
{"material": "amorphous Si₇₇La₂₃ oxynitride with 23% N", "family": "silicate, aluminate and oxynitride glasses", "design": {"Al": 0, "Mg": 0, "Sr": 0, "La": 23, "Y": 0, "Sc": 0, "Ta": 0, "Ti": 0, "nitrogen": 23}, "nominal_atomic_percent": {"Si": 28.62, "La": 8.55, "O": 48.38, "N": 14.45}, "method": "A learned potential (a NEP fitted to r²SCAN) cooled 16 melts of about 400 atoms from 4039 K at 7 K/ps in LAMMPS. Anions were kept from pairing in the melts, and any percentage of N in the name is of the anions. The densities and neighbours are the potential's, at 300 K, over the 16 that stayed amorphous. The mean coordination counts the anions around a cation, which lie within 3.2 Å of La and 2.1 Å of Si, or 0.1 Å more for nitrogen. The neighbours are counted in the same way. The rest are means over small cells, which the potential quenched faster. r²SCAN in the DFT code relaxed the atoms without spin, in a cell whose volume the potential had set, and HSE06 was run on the result. A gap lies between a cell's highest filled and lowest empty levels at Γ, so tail and defect states count. The formation energy is from the elements' crystals and O₂ and N₂ molecules, with no correction. The quench is many orders of magnitude faster than any real melt's, and the glass has no hydrogen or pores, so a deposited film may be denser or lighter. This composition may crystallise, unmix or lose nitrogen when it is really melted.", "check_against_measurements": {"summary": "This method's density was compared with 56 measurements on bulk silicate, aluminate and oxynitride glasses, of which 23 were new after the potential's last refit. It was 4% low on average and 11% low at worst, in the only glass with Ta, and a change between two glasses was off by 3.7% (root mean square). Only one glass had Ti, and every one with nitrogen also had Mg, Sr, Sc, Y or La. The number density is the same quantity over the known mean mass, so it has the same errors. No deposited film was compared, and nor was any gap, formation energy or coordination number.", "properties": {"density": {"bar": "met", "least_change_taken_as_resolved": "8%"}, "number density": {"bar": "met", "least_change_taken_as_resolved": "8%"}}}, "density_g_per_cm3": {"mean": 3.545, "standard_error": 0.011}, "atoms_per_nm3": {"mean": 71.936, "standard_error": 0.23}, "mean_coordination": {"mean": 4.693, "standard_error": 0.01}, "formation_energy_ev_per_atom": {"mean": -2.622, "standard_error": 0.019}, "r2scan_gap_ev": {"mean": 3.199, "standard_error": 0.106}, "hse06_gap_ev": {"mean": 4.339, "standard_error": 0.146}, "each_glass_density_g_per_cm3": [3.489, 3.538, 3.512, 3.506, 3.526, 3.558, 3.555, 3.603, 3.555, 3.588, 3.541, 3.606, 3.556, 3.621, 3.488, 3.471], "neighbours": {"La": {"O": {"number": 5.656, "distance_angstrom": 2.59}, "N": {"number": 1.338, "distance_angstrom": 2.69}}, "Si": {"O": {"number": 2.751, "distance_angstrom": 1.644}, "N": {"number": 1.255, "distance_angstrom": 1.721}}}, "small_cells": {"asked": 6, "relaxed": 6, "with_hse06": 6, "whose_relaxation_ended_early": 0, "with_crystalline_order": 0}, "run_times": ["a learned potential's quench at 7 K/ps in LAMMPS, 4 melts to a run, 4 runs (401 atoms): 3,558 to 3,766 s each on 4 vCPUs (AMD EPYC).", "a learned potential's quench of 6 small cells in LAMMPS (78 atoms): 194 s on 4 vCPUs (AMD EPYC).", "r²SCAN relaxation, 6 runs (78 to 81 atoms): 38 to 100 s each on 16 vCPUs (Intel Xeon).", "r²SCAN single point, 6 runs (78 to 81 atoms): 7 to 17 s each on 16 vCPUs (Intel Xeon).", "HSE06 single point, 6 runs (78 to 81 atoms): 18 to 33 s each on 16 vCPUs (Intel Xeon)."]}